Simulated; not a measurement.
{"material": "amorphous Ta₅₄Nb₄₆ oxide", "family": "optical oxide films and glasses", "design": {"base": "Ta", "second": "Nb", "second_percent": 46, "third": null, "third_percent": 0, "fourth": null, "fourth_percent": 0}, "nominal_atomic_percent": {"Nb": 13.14, "O": 71.43, "Ta": 15.43}, "method": "One cell of this glass, which learned potentials quenched from the melt and DFT then relaxed. One cell's values scatter about the glass's. Springs kept the hot anions from pairing. So fast a quench leaves more disorder than a real glass has, and the composition may really crystallise or unmix. VASP then calculated the cells in r²SCAN+rVV10 at one k-point, without spin. A cell counts as relaxed if no force is over 0.15 eV/Å. A learned potential proposes how the ions follow a strain or a field, and directions in which it slides are pinned. That can leave one cell's modulus a fifth too high. The moduli are Voigt's averages, an upper bound. Neighbours are counted within 1.32 times the cation's usual distance to its three nearest anions, and their means are over the cations. The mean bond length averages each kind of bond's median. The formation energy is from the elements' crystals and molecules, whose runs had their own cutoff and k-meshes, with no correction. The electrons' responses are plain r²SCAN's. The spectrum is of independent electrons on a finer mesh, with the empty bands raised by HSE06's shift. Tauc's line is fitted where α is 30,000 to 200,000 per cm, and no gap is given where it ends well below the cells' lowest transitions. The index is at 633 nm, from ε∞ in a finite field, with that spectrum's dispersion.", "check_against_measurements": {"summary": "Against measurements on dense films and bulk glasses of oxides and oxynitrides, this method's mean error, and its root-mean-square error in a change, were: density 1% low and 5% (45 cases); Young's modulus 18% low and 21% (29 cases); index 1% high and 3% (34 cases); dielectric constant κ 3% low and 37% (76 cases); Tauc gap 13% low and 23% (31 cases, and 1 with no value). Over amorphous materials of all sorts, they were 1% high and 2% for 50 bond lengths, and 1% high and 13% for 53 coordination numbers. No formation energy or thermal conductivity was compared.", "properties": {"density": {"bar": "met", "least_change_taken_as_resolved": "12%"}, "Young's modulus": {"bar": "missed, with an error in a change of 21% (23% among films), against a bar of 11% and 64% for predicting no change", "least_change_taken_as_resolved": "26%"}, "refractive index": {"bar": "missed, with an error in a change of 4.1% among films, against a bar of 3.5% and 19% for predicting no change", "least_change_taken_as_resolved": "7%"}, "dielectric constant κ": {"bar": "missed, with an error in a change of 37% (45% among films), against a bar of 15% and 90% for predicting no change", "least_change_taken_as_resolved": "57%"}, "Tauc gap": {"bar": "missed, with an error in a change of 23%, against a bar of 9% and 39% for predicting no change", "least_change_taken_as_resolved": "26%"}, "mean bond length": {"bar": "missed, with an error in a change of 2.7% among films, against a bar of 2% and 22% for predicting no change", "least_change_taken_as_resolved": "4%"}, "mean coordination number": {"bar": "missed, with an error in a change of 13% (15% among films), against a bar of 10% and 69% for predicting no change", "least_change_taken_as_resolved": "17%"}}}, "atoms_in_the_cell": {"Nb": 13, "O": 70, "Ta": 15}, "density_g_per_cm3": 5.348, "youngs_modulus_gpa": 67.593, "mean_coordination": 5.714, "mean_bond_length_angstrom": 1.959, "formation_energy_ev_per_atom": -2.925, "static_dielectric_constant": 17.586, "refractive_index": 2.032, "tauc_gap_ev": 4.369, "bulk_modulus_gpa": 55.918, "shear_modulus_gpa": 26.027, "electronic_dielectric_constant": 3.941, "hse06_gap_between_levels_at_gamma_ev": 4.249, "failures": [], "structure_from_the_learned_potential": {"cubic_cell_side_angstrom": 11.68, "positions_angstrom": {"Nb": [[11.146, 8.304, 10.306], [0.155, 10.804, 8.568], [8.932, 2.103, 11.457], [0.535, 8.082, 2.108], [9.459, 4.828, 4.842], [1.295, 9.099, 5.579], [10.623, 10.791, 0.68], [4.322, 3.167, 3.538], [2.561, 11.61, 3.197], [4.739, 2.196, 0.059], [5.864, 4.535, 5.747], [10.948, 0.327, 4.022], [2.483, 7.251, 10.457]], "O": [[10.092, 3.616, 6.145], [3.606, 10.851, 10.346], [1.974, 4.26, 7.358], [1.465, 9.061, 10.086], [0.912, 11.111, 0.174], [5.24, 2.925, 1.958], [6.247, 3.75, 7.604], [5.403, 0.459, 0.313], [10.814, 10.336, 10.219], [1.611, 6.086, 2.329], [0.051, 9.905, 2.178], [10.765, 6.853, 2.146], [2.551, 8.055, 6.468], [1.946, 5.929, 5.389], [6.042, 8.417, 8.269], [3.19, 10.727, 1.639], [11.331, 10.468, 4.743], [7.102, 6.158, 9.489], [2.521, 10.479, 4.612], [5.257, 2.763, 5.174], [0.566, 6.822, 10.811], [7.629, 4.281, 5.136], [2.291, 3.317, 4.9], [3.78, 1.234, 3.549], [1.086, 10.378, 6.97], [11.679, 5.978, 7.794], [9.688, 6.453, 5.532], [10.346, 0.921, 11.462], [10.673, 8.765, 0.388], [7.73, 1.276, 0.837], [6.184, 10.004, 10.378], [1.371, 3.96, 10.574], [8.24, 3.464, 9.985], [1.918, 8.352, 0.797], [9.094, 5.831, 11.675], [4.162, 10.487, 8.024], [9.813, 7.195, 9.557], [9.44, 3.385, 0.945], [8.375, 1.98, 7.654], [9.503, 1.025, 5.175], [0.139, 2.764, 7.92], [3.895, 8.531, 11.026], [10.587, 0.29, 7.87], [8.651, 8.263, 7.299], [4.323, 5.505, 6.83], [7.721, 0.837, 10.008], [8.629, 10.501, 0.326], [1.569, 0.195, 9.066], [1.272, 8.252, 3.775], [3.032, 2.925, 0.534], [2.667, 3.946, 2.635], [5.857, 2.968, 10.514], [8.989, 4.994, 2.976], [2.139, 5.869, 9.056], [8.915, 5.755, 7.848], [10.101, 0.09, 2.346], [0.954, 0.865, 3.148], [3.585, 7.649, 8.78], [6.599, 6.374, 6.226], [11.382, 4.565, 4.021], [0.213, 1.534, 5.66], [11.21, 8.807, 8.341], [2.905, 1.444, 7.159], [11.467, 8.094, 5.988], [3.628, 1.701, 10.184], [10.564, 4.497, 9.671], [4.859, 4.946, 4.144], [0.107, 4.396, 1.15], [5.439, 1.183, 8.418], [3.029, 5.858, 11.651]], "Ta": [[10.074, 5.191, 1.468], [8.815, 5.358, 9.809], [3.547, 0.521, 8.767], [7.281, 7.077, 7.76], [1.607, 2.561, 6.486], [6.794, 2.415, 8.745], [2.438, 10.104, 11.657], [0.599, 4.433, 8.937], [1.97, 4.477, 0.716], [7.102, 11.348, 11.32], [2.736, 6.237, 7.188], [1.492, 4.986, 3.879], [10.04, 1.827, 6.793], [4.707, 9.23, 9.309], [10.36, 7.28, 7.334]]}}, "structure_relaxed_by_dft": {"cubic_cell_side_angstrom": 11.611, "positions_angstrom": {"Nb": [[11.147, 8.268, 10.29], [0.146, 10.78, 8.532], [8.909, 2.135, 11.478], [0.655, 8.019, 2.03], [9.287, 4.817, 4.829], [1.244, 9.065, 5.536], [10.758, 10.843, 0.657], [4.228, 3.017, 3.482], [2.241, 11.447, 3.011], [4.693, 2.088, 0.065], [5.734, 4.475, 5.699], [10.765, 0.297, 4.047], [2.56, 7.184, 10.448]], "O": [[10.166, 3.58, 5.956], [3.61, 10.767, 10.195], [1.942, 4.197, 7.317], [1.477, 8.998, 10.021], [1.008, 11.221, 11.6], [5.237, 2.786, 1.97], [6.127, 3.749, 7.621], [5.431, 0.393, 0.251], [10.755, 10.266, 10.182], [1.626, 6.146, 2.255], [0.635, 10.057, 2.119], [10.739, 6.892, 2.11], [2.495, 8.009, 6.418], [1.797, 5.881, 5.369], [5.963, 8.311, 8.092], [3.263, 10.777, 1.529], [11.184, 10.342, 4.697], [7.061, 6.145, 9.506], [2.397, 10.399, 4.478], [5.097, 2.679, 5.159], [0.615, 6.786, 10.869], [7.533, 4.128, 5.156], [2.033, 3.311, 4.813], [3.412, 1.254, 3.396], [1.028, 10.341, 6.913], [0.038, 5.954, 7.77], [9.559, 6.421, 5.565], [10.374, 0.996, 11.405], [10.873, 8.825, 0.529], [7.742, 1.2, 0.87], [6.231, 9.954, 10.175], [1.398, 3.861, 10.505], [8.177, 3.487, 10.058], [2.113, 8.274, 0.751], [9.115, 5.782, 0.115], [4.137, 10.438, 7.877], [9.794, 7.155, 9.592], [9.408, 3.341, 1.123], [8.351, 2.135, 7.662], [9.34, 1.005, 5.186], [0.082, 2.721, 7.863], [3.978, 8.49, 10.915], [10.449, 0.285, 7.861], [8.589, 8.213, 7.354], [4.236, 5.493, 6.76], [7.772, 0.873, 9.946], [8.719, 10.432, 0.225], [1.562, 0.266, 8.929], [1.156, 8.158, 3.775], [2.974, 2.781, 0.622], [2.676, 4.027, 2.631], [5.8, 2.959, 10.503], [8.771, 5.119, 3.001], [2.115, 5.804, 9.054], [8.886, 5.695, 7.877], [10.039, 11.508, 2.315], [0.731, 0.971, 3.13], [3.527, 7.601, 8.712], [6.58, 6.249, 6.179], [11.16, 4.674, 3.748], [0.167, 1.376, 5.679], [11.174, 8.747, 8.346], [2.944, 1.474, 7.034], [11.35, 8.053, 5.977], [3.594, 1.672, 10.114], [10.509, 4.461, 9.662], [4.788, 4.869, 4.12], [0.164, 4.338, 1.191], [5.451, 1.167, 8.4], [3.123, 5.743, 11.559]], "Ta": [[10.065, 5.161, 1.635], [8.781, 5.362, 9.874], [3.562, 0.535, 8.637], [7.234, 6.967, 7.729], [1.533, 2.506, 6.428], [6.751, 2.462, 8.769], [2.483, 10.065, 11.56], [0.594, 4.38, 8.895], [1.993, 4.391, 0.688], [7.173, 11.246, 11.202], [2.645, 6.209, 7.172], [1.399, 5.001, 3.815], [9.965, 1.84, 6.769], [4.715, 9.191, 9.18], [10.284, 7.238, 7.331]]}}, "run_times": ["melt and quench on the learned potential PET-MAD-S 1.6, 5 runs (98 atoms): 6,275 to 10,199 s each on 4 vCPUs (AMD EPYC).", "r²SCAN+rVV10 relaxation in VASP, 6 runs (98 atoms): 433 to 1,455 s each on 16 vCPUs (AMD EPYC, Intel Xeon).", "r²SCAN response to a field in VASP, 4 runs (98 atoms): 1,919 to 2,686 s each on 16 vCPUs (AMD EPYC, Intel Xeon).", "r²SCAN+rVV10 force constants in VASP, 4 runs (98 atoms): 536 to 1,220 s each on 16 vCPUs (AMD EPYC, Intel Xeon).", "r²SCAN+rVV10 elastic constants in VASP, 6 runs (98 atoms): 798 to 1,574 s each on 16 vCPUs (AMD EPYC, Intel Xeon).", "HSE06 levels in VASP, 4 runs (98 atoms): 212 to 529 s each on 16 vCPUs (AMD EPYC, Intel Xeon).", "r²SCAN optical spectrum in VASP, 4 runs (98 atoms): 709 to 977 s each on 16 vCPUs (AMD EPYC).", "r²SCAN response to a field in VASP (again, by damped steps, as the Born charges had missed their sum rule) (98 atoms): 2,412 s on 16 vCPUs (Intel Xeon).", "melt and quench on the learned potential PET-MAD-S 1.6 (with VASP's single points, to correct its pressure) (98 atoms): 3,563 s on 4 vCPUs (Intel Xeon)."]}